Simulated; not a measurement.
{"material": "amorphous Y₈₃Si₁₇ oxide", "nominal_atomic_percent": {"O": 61.32, "Si": 6.58, "Y": 32.11}, "how_its_cells_were_made": "The learned potential PET-MAD-S 1.6 cooled 6 melts of about 100 atoms (starting temperature 3600 to 4200 K) at 80 to 240 K/ps, with its pressure corrected to DFT's, to 45% of their starting temperature, and then to 300 K in a few ps. VASP, in r²SCAN+rVV10 without spin, then relaxed each glass's atoms and volume at 0 K. Springs kept the hot anions from pairing. So fast a quench leaves more disorder than a real glass has, and the composition may really crystallise or unmix.", "cell": "Number 4 of 6. One cell's values scatter about the glass's.", "atoms_in_the_cell": {"O": 60, "Si": 6, "Y": 32}, "structure": {"method": "A learned potential's quench, last relaxed in r²SCAN+rVV10 by our DFT code.", "cubic_cell_side_angstrom": 11.047, "positions_angstrom": {"O": [[1.35, 1.98, 8.4], [9.97, 0.26, 7.06], [8.88, 9.9, 1.35], [10.56, 4.34, 9.25], [0.74, 10.67, 3.41], [3.4, 9.52, 4.7], [6.76, 0.11, 8.89], [2.34, 4.15, 6.18], [4.83, 5.41, 3.63], [4.81, 3.15, 4.96], [6.29, 5.91, 5.79], [3.89, 3.13, 2.39], [4.38, 2.88, 7.75], [7.57, 1.39, 1.18], [9.01, 7.17, 2.67], [1.39, 6.28, 10.67], [8.95, 6.85, 7.98], [4.89, 1.24, 10.41], [10.54, 1.78, 1.83], [8.23, 0.94, 3.97], [4.41, 0.52, 6.04], [8.77, 2.24, 9.75], [7.05, 6.83, 9.72], [3.59, 6.85, 6.02], [9.33, 4.13, 1.02], [9.5, 6.59, 10.94], [5.47, 0.63, 2.95], [6.21, 3.86, 10.52], [10.71, 0.38, 10.37], [3.57, 5.68, 0.83], [6.84, 8.43, 7.57], [8.35, 7.19, 5.1], [6.44, 9.66, 0.32], [2.02, 10.75, 6.67], [1.03, 8.63, 9.04], [7.51, 1.66, 6.83], [6.09, 8.07, 3.47], [7.71, 4.07, 8.05], [4.2, 9.27, 7.27], [1.12, 4.37, 1.32], [2.15, 1.17, 1.29], [0.53, 8.42, 1.44], [9.19, 9.47, 4.14], [2.73, 10.49, 9.85], [10.51, 2.42, 4.47], [4.09, 7.95, 10.02], [2.45, 3.78, 10.33], [8.71, 4.39, 4.3], [8.62, 9.0, 9.44], [3.81, 5.57, 8.53], [10.98, 7.54, 4.52], [6.33, 6.45, 1.3], [6.45, 3.53, 2.93], [1.14, 6.32, 7.5], [3.22, 9.15, 1.89], [2.35, 6.69, 3.3], [6.65, 10.19, 5.34], [0.27, 4.74, 3.85], [2.39, 1.6, 4.3], [10.26, 4.24, 6.37]], "Si": [[4.89, 3.81, 3.47], [10.23, 3.98, 4.77], [2.2, 5.02, 0.3], [7.83, 7.8, 8.67], [3.49, 10.24, 6.17], [9.43, 7.88, 4.13]], "Y": [[7.87, 7.95, 0.64], [9.41, 2.53, 7.7], [2.81, 1.99, 6.36], [6.22, 2.36, 8.72], [1.64, 4.31, 8.3], [5.12, 5.87, 10.33], [2.22, 8.6, 11.0], [8.21, 0.06, 10.61], [5.05, 10.02, 9.75], [8.26, 5.46, 6.47], [4.33, 7.18, 2.37], [2.8, 1.55, 10.29], [8.32, 4.72, 10.18], [1.33, 2.69, 2.84], [3.36, 0.18, 2.97], [1.57, 8.66, 3.42], [7.22, 10.25, 2.94], [4.53, 4.84, 6.52], [5.64, 8.13, 5.65], [10.66, 2.7, 10.87], [10.75, 6.13, 1.62], [0.7, 10.75, 8.48], [10.8, 6.88, 9.16], [6.22, 1.36, 5.03], [10.23, 0.26, 4.78], [2.96, 7.52, 8.03], [5.65, 2.3, 1.11], [10.92, 10.65, 1.4], [7.82, 10.48, 7.13], [7.08, 5.96, 3.43], [1.6, 5.99, 5.25], [8.65, 2.64, 2.6]]}}, "density": {"method": "The volume that VASP's r²SCAN+rVV10 gave after the learned potential's quench.", "known_error": "It was 4% from the measured density (root mean square) in 45 oxide glasses and dense films.", "g_per_cm3": 4.89}, "thermal_conductivity": {"method": "Calculated by the harmonic theory of Allen and Feldman, in r²SCAN+rVV10 without spin, by our plane-wave PAW DFT code. That relaxed the cell's atoms again at its volume, to 0.003 eV/Å, and found its force constants by perturbation theory, at 500 eV and Γ. They were interpolated to 4×4×4 wavevectors, with the long-ranged forces of the Born charges. A mode's diffusivity sums its couplings to the others by the heat flux, and we gave that sum's delta function a Gaussian's standard deviation of 1.1 meV, which is four spacings of the lower half of the modes. The modes have Bose–Einstein statistics, and the structure is frozen at every temperature. Anharmonicity, the long free paths of sound waves, any electrons' heat and a film's interfaces are left out.", "known_error": "It usually reads low, and it failed its check on films. For about 55 bulk oxide glasses at room temperature, it gave a median 0.8 of the measured value, and 0.65 to 1.1 for eight in ten. About a quarter of those were measured as diffusivities, which we multiplied by our own heat capacities. For 19 oxide and nitride films the median was 0.8 too, but that range was 0.5 to 1.6, and it predicted the changes between one laboratory's films no better than assuming none. In–Zn and In–Ga–Zn oxides read 0.45 to 0.75, and no oxide of Hf or Zr could be checked. Other temperatures are nearly unchecked, and the cold values can be much lower still, as Si₃N₄'s was at 100 K.", "at_300_k_w_per_m_k": 0.9, "along_x_y_and_z_at_300_k_w_per_m_k": [0.87, 0.946, 0.883], "by_temperature_w_per_m_k": {"100 K": 0.49, "150 K": 0.663, "200 K": 0.776, "250 K": 0.85, "300 K": 0.9, "400 K": 0.96, "500 K": 0.993, "600 K": 1.01}}, "dielectric_response": {"method": "Perturbation theory in r²SCAN+rVV10 by our DFT code, on a shifted 2×2×2 mesh, with the ions' part from the harmonic modes at Γ. One soft mode can dominate that part in a cell.", "known_error": "These weren't themselves checked against measurements. In 356 oxide cells both constants were a median 2% above those of a method in VASP, whose static constant erred by about 25% against measured oxides. That one was 1.6 to 1.8 times too high for five of nine films with much La or Zr, and only 0.4 to 0.6 of the four highest measured constants, those of Nb₂O₅, SrTa₂O₆, LaLuO₃ and a bismuth borate.", "electronic_dielectric_constant": 3.72, "static_dielectric_constant": 17.9, "mean_born_charges_e": {"O": -2.29, "Si": 3.18, "Y": 3.69}}, "notes_on_the_results": {"remarks": ["2 of the 6 melts showed Bragg peaks at first, and ended amorphous only when cooled again, faster."]}, "run_times": ["r²SCAN+rVV10 relaxation, perturbation theory with a field and Allen–Feldman sums in our DFT code (98 atoms): 532 s on 16 vCPUs (AMD EPYC)."]}